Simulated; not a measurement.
{"formula": "In2Ge2O7", "space_group": "Fd-3m", "property": "point defect", "of": {"defect": "N on O's site", "site": ["O", "8a", 0.125, 0.125, 0.125]}, "method": {"name": "HSE06 supercell at one k-point, with the atoms held where r²SCAN left them after a search in PBEsol, and corrected for its size", "program": "VASP 6.6.1, with our DFT code for the band gap and the permittivities, and pydefect 0.10.1 for the correction", "known_error": "Only two deep acceptors' levels were checked, which were 0.06 and 0.13 eV deeper than measured; it binds localised holes less deeply than our study in r²SCAN, by up to 2 eV in the widest gaps."}, "notes": ["Only the nearest neighbours are listed, so longer bonds may be left out.", "The remaining notes are on the crystal's structure and ground state.", "The gap of an oxide of Zn, Cd, In or tetravalent Sn in r²SCAN is often half the real one."], "caution": "Some of these results are doubtful; see the notes after them.", "structure": {"origin_choice": 2, "cell": {"a": 9.738}, "sites": [["In", "16c", 0, 0, 0], ["Ge", "16d", 0.5, 0.5, 0.5], ["O", "8a", 0.125, 0.125, 0.125], ["O", "48f", 0.4214, 0.125, 0.125]], "relaxed_in": "r²SCAN", "starting_structure": "a calculated one from the Materials Project"}, "values": {"host_band_gap_eV": 3.09, "stable_charges": [1, 0, -1], "further_charges_may_be_stable": true, "transition_levels": [{"charges": "+1/0", "above_valence_band_eV": 0.48, "below_conduction_band_eV": 2.61}, {"charges": "0/-1", "above_valence_band_eV": 0.57, "below_conduction_band_eV": 2.52}]}, "ground_state": {"method": "r²SCAN", "program": "our DFT code", "energy_above_hull_meV_per_atom": 0, "magnetic_order": "none"}, "notes_on_the_results": {"notes": ["Charges from +1 to −1 were calculated, in a supercell of 88 atoms whose images lie 9.7 Å apart. There, at one mean-value k-point, away from Γ, VASP relaxed 13 defect structures with PBEsol, and then, with r²SCAN, the best at each charge that the defect held. A relaxation stops, often at its first step in the second functional, once it is predicted to gain under 4 meV more in the first or 8 meV in the second, and that gain is counted. One that runs out of steps may have up to 50 meV left. The size correction (after Kumagai and Oba) uses a static permittivity of 19.8. Of two sites it is on the one that is lowest at a charge of −1, by 0.71 eV in PBEsol. Its other charges were started only there, and on another site its levels may differ.", "VASP then ran HSE06 on three of the defect's structures and on the perfect cell, with the atoms held. Those are the states that were stable in r²SCAN or might become so, and the hybrid hasn't tested any other charge. The valence-band top is the perfect cell's highest level, moved by r²SCAN's step from its k-point to the true top, and the gap of 3.1 eV is HSE06's by our DFT code.", "As the Fermi level rises through the gap, the defect's charge goes from +1 to 0, then −1. (+1/0) lies 0.48 eV above the valence-band top and 2.61 eV below the conduction-band bottom. (0/−1) lies 0.57 eV above the valence-band top and 2.52 eV below the conduction-band bottom.", "Counting from the valence-band top, the study from r²SCAN's energies, in the same gap, has (0/−1) at 0.86 eV. That study's energy at a charge of 0 isn't plain r²SCAN's, whose self-interaction tends to spread a carrier. The trapped hole's energy is taken from its orbital, as calculated in the same structure without that carrier.", "At a charge of −1, it has 4 In at 2.07 Å, where O had 4 In at 2.11 Å. At a charge of 0, with one unpaired electron and 64% of the atoms' spin on one O, it has 4 In at 2.07 Å, where O had 4 In at 2.11 Å. At a charge of +1, it has 1 O at 1.57 Å and 4 In at 2.05 to 2.26 Å, where O had 4 In at 2.11 Å, and one O atom has moved 1.4 Å towards the defect's site.", "At a charge of +1, HSE06 leaves a force of 0.7 eV/Å, net of any in the perfect cell, on an atom, so that state might gain up to some tenths of an eV by relaxing. With self-interaction taken out, the study in r²SCAN traps a hole 0.86 eV from the valence-band top, at a charge of 0. Methods can differ by half an eV or more on such a carrier, even on one structure.", "No starting structure put a second hole into the first one's distortion, so a state with two may lie lower than any here, which would deepen its level or add one.", "The charge 0 is stable by only 0.04 eV, which is within this method's error, so it may not be stable at all. In the study in r²SCAN, the last hole at a charge of +1 is bound hardly more deeply, if at all, than one that traps itself in the perfect crystal, which gains 0.65 eV with its self-interaction avoided. So it may belong or pass to the host, and that charge may not be stable. HSE06 often makes so wide a gap too narrow, by a few tenths of an eV or, in the widest, by over 2 eV, so levels may lie further from one edge or both than is given, and one just inside the true gap may be missed."]}, "run_times": {"this_property": ["Our DFT code, r²SCAN single point (22 atoms, 4×4×4 k-mesh): 5 s on 4 vCPUs (AMD EPYC 9R45).", "Our DFT code, HSE06 single point with band energies (22 atoms, 4×4×4 k-mesh, bands at 1 k-point): 37 s on 16 vCPUs (AMD EPYC).", "Our DFT code, r²SCAN single point with band energies (22 atoms, 5×5×5 k-mesh, bands at 4 k-points): 7 s on 4 vCPUs (AMD EPYC 9R45).", "Our DFT code, r²SCAN DFPT Γ-point phonons, permittivity and Born charges with their ground state (22 atoms, 4×4×4 k-mesh, further k-points of its own for the field's response): 2.2 min on 4 vCPUs (Intel Xeon).", "pydefect, finite-size charge corrections, 23 runs: 2 to 4 s each on 4 vCPUs (AMD EPYC), summing to 58 s.", "Its runs, timed or not, include those on the perfect crystal, and the semilocal search for the defect's structures."]}}